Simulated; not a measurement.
{"formula": "LiTaF6", "space_group": "R-3", "property": "point defect", "of": {"defect": "Ta on Li's site"}, "method": {"name": "HSE06 supercell at one k-point, with the atoms held where r²SCAN left them after a search in PBEsol, and corrected for its size", "program": "VASP 6.6.1, with our DFT code for the band gap and the permittivities, and pydefect 0.10.1 for the correction"}, "notes": ["Charges from +5 to −2 were calculated, in a supercell of 64 atoms whose images lie 10.4 Å apart. There, at one mean-value k-point, away from Γ, VASP relaxed 27 defect structures with PBEsol, and then, with r²SCAN, the best at each charge that the defect held. A relaxation stops, often at its first step in the second functional, once it is predicted to gain under 4 meV more in the first or 8 meV in the second, and that gain is counted. One that runs out of steps may have up to 50 meV left. The size correction (after Kumagai and Oba) uses a static permittivity of 6.0 to 6.3 by axis.", "The remaining notes are on the crystal's structure and ground state.", "The gap of a halide in r²SCAN is typically 25 to 35% too narrow, by our tests.", "With spin–orbit coupling a gap in r²SCAN is usually too narrow, so it needn't be nearer the real one than the gap without."], "caution": "Some of these results are doubtful; see the notes after them.", "structure": {"cell": {"a": 5.205, "c": 13.618}, "sites": [["Li", "3a", 0, 0, 0], ["Ta", "3b", 0, 0, 0.5], ["F", "18f", 0.0088, 0.4023, 0.2475]], "relaxed_in": "r²SCAN", "starting_structure": "a calculated one from the Materials Project"}, "values": {"stable_charges": null, "transition_levels": null}, "ground_state": {"method": "r²SCAN", "program": "our DFT code", "energy_above_hull_meV_per_atom": 0, "magnetic_order": "none"}, "notes_on_the_results": {"notes": ["VASP then ran HSE06 on eight of the defect's structures and on the perfect cell, with the atoms held. Those are the states that were stable in r²SCAN or might become so, with any other spin that lay lowest in PBEsol but that neither of the two could hold, and the hybrid hasn't tested any other charge. The valence-band top is the perfect cell's highest level, moved by r²SCAN's step from its k-point to the true top, and the gap of 8.6 eV is HSE06's by our DFT code. These values leave out spin–orbit coupling, which narrows the ground state's gap by 0.15 eV.", "Its levels in HSE06 aren't settled, since not every run finished soundly.", "Counting from the valence-band top, the study from r²SCAN's energies, in the same gap, has (+4/+3) at 4.23 eV; (+3/+2) at 5.43 eV; (+2/+1) at 6.58 eV; (+1/0) at 7.04 eV; (0/−1) at 7.98 eV.", "These further numbers aren't settled. By HSE06's own states, at +4, +3, +2, +1 and 0, (+4/+3) lies 4.04 eV above the valence-band top, (+3/+2) lies 3.22 eV below the conduction-band bottom, (+2/+1) lies 1.68 eV below the conduction-band bottom and (+1/0) lies 1.51 eV below the conduction-band bottom."], "on_the_method": {"known_error": "This sort of defect wasn't checked systematically, but donors' levels deeper than 0.1 eV were 0.3 eV from measured ones on average, and anion vacancies' 0.5 eV."}}, "run_times": {"this_property": ["Our DFT code, r²SCAN single point (8 atoms, 98 k-points): 5 s on 4 vCPUs (AMD EPYC).", "Our DFT code, HSE06 single point with band energies (8 atoms, 4×4×4 k-mesh, bands at 1 k-point): 12 s on 16 vCPUs (AMD EPYC).", "Our DFT code, r²SCAN single point with band energies (8 atoms, 6×6×6 k-mesh, bands at 4 k-points): 6 s on 4 vCPUs (AMD EPYC).", "Our DFT code, r²SCAN DFPT Γ-point phonons, permittivity and Born charges with their ground state (8 atoms, 98 k-points, further k-points of its own for the field's response): 13 s on 16 vCPUs (AMD EPYC).", "pydefect, finite-size charge corrections, 32 runs: 2 to 3 s each on 4 vCPUs, summing to 80 s.", "Its runs, timed or not, include those on the perfect crystal, and the semilocal search for the defect's structures."]}}